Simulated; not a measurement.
{"formula": "C14H16S4", "space_group": "P-1", "property": "spin–orbit splittings at the band edges", "method": {"name": "r²SCAN with spin–orbit coupling", "program": "dft", "known_error": "In our tests on 11 semiconductors with no atom heavier than tellurium, r²SCAN's split-off energies were typically 5% under the measured ones (in Carrier and Wei, arXiv:cond-mat/0403409), while its gaps are usually too narrow, and its spin splittings have had only one test against measurement (Sakano et al., arXiv:1205.3005)."}, "notes": ["The bands, and so the gap, were made self-consistent with spin–orbit coupling, with no atom moved.", "The crystal has an inversion, which with time reversal keeps every level twofold, so no band's spins are split.", "The remaining notes are on the crystal's structure and ground state.", "In a crystal of molecules, the gap in r²SCAN+rVV10 was typically 35 to 45% narrower than by G₀W₀ in our tests."], "structure": {"cell": {"a": 5.116, "b": 10.332, "c": 13.346, "alpha": 107.55, "beta": 98.89, "gamma": 89.58}, "sites": [["C", "2i", 0.0497, 0.2871, 0.1076], ["C", "2i", 0.0544, 0.9486, 0.516], ["C", "2i", 0.0462, 0.509, 0.2364], ["C", "2i", 0.0823, 0.4389, 0.1207], ["C", "2i", 0.1403, 0.5867, 0.7409], ["C", "2i", 0.1717, 0.7202, 0.8286], ["C", "2i", 0.2591, 0.5575, 0.6546], ["C", "2i", 0.2415, 0.9355, 0.3452], ["C", "2i", 0.3467, 0.9659, 0.1742], ["C", "2i", 0.3625, 0.8965, 0.2594], ["C", "2i", 0.4307, 0.2456, 0.8811], ["C", "2i", 0.4435, 0.1026, 0.8929], ["C", "2i", 0.459, 0.2217, 0.7641], ["C", "2i", 0.4443, 0.4367, 0.4837], ["H", "2i", -0.0749, 0.4677, 0.0669], ["H", "2i", 0.0279, 0.3884, 0.7506], ["H", "2i", -0.0052, 0.776, 0.9754], ["H", "2i", 0.1614, 0.8083, 0.799], ["H", "2i", 0.149, 0.9494, 0.1255], ["H", "2i", 0.2318, 0.2523, 0.1438], ["H", "2i", 0.2356, 0.52, 0.2903], ["H", "2i", 0.2488, 0.2956, 0.9014], ["H", "2i", 0.2525, 0.0484, 0.8581], ["H", "2i", 0.2653, 0.1936, 0.713], ["H", "2i", 0.2721, 0.4666, 0.103], ["H", "2i", 0.3659, 0.7276, 0.8788], ["H", "2i", 0.3817, 0.076, 0.2075], ["H", "2i", 0.4019, 0.6902, 0.0669], ["H", "2i", 0.4647, 0.6889, 0.2517], ["H", "2i", 0.5117, 0.8979, 0.0246], ["S", "2i", 0.0389, 0.0781, 0.3714], ["S", "2i", 0.2195, 0.3965, 0.5563], ["S", "2i", 0.2785, 0.85, 0.4431], ["S", "2i", 0.4636, 0.678, 0.6291]], "relaxed_in": "r²SCAN+rVV10", "starting_structure": "a measured one from the Crystallography Open Database"}, "values": {"r²SCAN_gap_without_the_coupling_eV": 2.19, "r²SCAN_gap_with_the_coupling_eV": 2.19, "valence_top_at": "Γ", "conduction_bottom_at": "Γ", "valence_spin_splitting_meV": 0, "valence_spin_splitting_coefficient_α_eV_Å": 0, "conduction_spin_splitting_meV": 0, "conduction_spin_splitting_coefficient_α_eV_Å": 0}, "ground_state": {"method": "r²SCAN+rVV10", "program": "dft", "energy_above_hull_meV_per_atom": 156, "magnetic_order": "none"}, "notes_on_the_results": {"notes": ["Without the coupling, neither edge is a threefold level that lies clear of the other bands, so no split-off energy is given.", "The remaining notes are on the crystal's structure and ground state.", "Its volume ends 7% smaller than in the measured structure from which it began. The calculation leaves out thermal and zero-point expansion."]}, "run_times": {"this_property": ["r²SCAN single point, 2 runs (68 atoms): 5 s (16 k-points) and 12 s (72 k-points) on 16 vCPUs (AMD EPYC).", "r²SCAN single point with band energies, 2 runs (68 atoms, 16 k-points): 12 s (bands at 7 k-points) and 94 s (bands at 85 k-points) on 16 vCPUs (Intel Xeon).", "r²SCAN+SOC single point with band energies (68 atoms, 16 k-points, with a search for the band edges over many further k-points): 62 s on 16 vCPUs (Intel Xeon).", "Together these used 49 vCPU-minutes."]}}